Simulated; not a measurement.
{"formula": "Ba2CeMg2Bi4", "space_group": "C2/m", "property": "magnetic ground state among collinear orders", "method": {"name": "r²SCAN+rVV10", "program": "dft", "known_error": "On compounds of Ce, Yb and the actinides in our tests, it told rightly whether a magnet has a net moment or is an antiferromagnet in 29 of 41, and gave moments to 30 of 43 that have no magnetic order. Its competing phases and elements may have used any of our builds. Put on one zero, their energies agreed within 0.13 meV per atom in nine of ten, but about one magnetic run in fifty ended in another state."}, "notes": ["The moments are spins alone, and a site's is that within a sphere whose radius is about 0.4 of its atom's shortest bond.", "The values with spin–orbit coupling rest on a further run, with no atom moved and the spins started along c. All the others leave it out. A small change in Ce's spin doesn't show that the coupling matters little.", "r²SCAN leaves the 4f electron of trivalent Ce at the Fermi level, which can make an insulator a metal. A partly filled 4f shell has several states in r²SCAN, and a calculation can end in one that is up to 0.1 eV per atom above the lowest.", "r²SCAN+rVV10 can give a metal moments that are too large, or that the real one lacks, and can choose the wrong order.", "The moment on Ce is the spin alone, without the orbital moment, which opposes the spin and is usually larger."], "caution": "Some of these results are doubtful; see the notes after them.", "structure": {"cell": {"a": 17.279, "b": 4.915, "c": 7.793, "beta": 109.65}, "sites": [["Ba", "4i", 0.1368, 0, 0.5849], ["Ce", "2a", 0, 0, 0], ["Mg", "4i", 0.3296, 0, 0.0117], ["Bi", "4i", 0.2051, 0, 0.2014], ["Bi", "4i", 0.4976, 0, 0.2774]], "relaxed_in": "r²SCAN+rVV10", "starting_structure": "a calculated one from the Alexandria database"}, "values": {"magnetic_order": "antiferromagnetic", "kind_of_order_is_decided_in_this_method": false, "net_moment_μB_per_formula_unit": 0.0, "site_moments_μB": {"Ce": [1.08, -1.08]}, "with_spin_orbit": {"sizes_of_spin_moments_μB": {"Ce": 1.09}}, "without_it_on_the_same_k_points": {"sizes_of_spin_moments_μB": {"Ce": 1.1}}, "list_of_orders": [{"order": "the ground state's order (spins opposed in all of the Ce–Ce pairs at 4.91 Å, none at 7.80 Å and half at 8.99 Å)", "energy_meV_per_magnetic_atom": -49}, {"order": "spins opposed in none of the Ce–Ce pairs at 4.91 Å, none at 7.80 Å and all at 8.99 Å", "energy_meV_per_magnetic_atom": -13.5}, {"order": "spins opposed in all of the Ce–Ce pairs at 4.91 Å, all at 7.80 Å and half at 8.99 Å", "energy_meV_per_magnetic_atom": -3.1}, {"order": "parallel spins", "energy_meV_per_magnetic_atom": 0}]}, "ground_state": {"method": "r²SCAN+rVV10", "program": "dft", "energy_above_hull_meV_per_atom": 10}, "notes_on_the_results": {"notes": ["By their coarse meshes of k-points, the list's energies can be several meV off.", "The magnetic order is undecided, since the lowest states are too close to rank with confidence. One of them has a net moment of 1.0 μB per formula unit, and the values are for another. Spins are opposed in all of the Ce–Ce pairs at 4.92 Å. The spins form alternating (110) layers, 4.7 Å apart.", "This is the lowest state found from seven collinear starts. The list's distances and energies, per Ce, are from rougher runs with fewer k-points, on the structure relaxed from parallel spins. With the two compared states relaxed and with the full k-points, this state lies 3.2 meV per Ce below parallel spins. The list leaves out further states, from +0.7 up.", "The list's differences are far larger than the final runs', so its states probably have other fillings of the orbitals, and those differences aren't couplings of the spins."]}}